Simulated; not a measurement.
{"formula": "Na2Sc2TeS6", "space_group": "C2/m", "property": "orbital make-up of the electronic states", "method": {"name": "r²SCAN, with Löwdin's projections of the states", "program": "our DFT code", "known_error": "In our tests on 61 crystals, our DFT code and VASP agreed within 0.05 eV on a centre and 1 point on a share nine times in ten, but another choice of orbitals often changes a share by 10 to 60% of itself, and typically moves a centre by 0.1 eV, or by 0.3 for an early metal's d and 0.7 for a metal's p."}, "notes": ["Our DFT code projects the states on free atoms' orbitals, made orthogonal by Löwdin's method, and our own script averages over energy, so counts and shares are approximate.", "A shell's centre is the mean energy of the middle 80% of its filled states, over all its element's atoms, and its marks are the means around their 10% and 90% points. Its count includes its share of the bonds, so a formally empty shell has one too.", "Energies are from the valence-band top, and states are counted down to −17 eV. A shell may have gaps between its marks, so its centre is a mean and needn't be a level. Weight in a distant band can pull a mark far out, and the centre too.", "The shares of the highest filled and the lowest empty state are means over any states that are degenerate with them. Those within 0.3 eV can differ, since a flatter band nearby can outweigh that state.", "The rest of the states lies in shells that aren't named, such as most elements' outer s, or in no orbital, as between the atoms. Most metals' empty p shells aren't projected on, so their neighbours' counts and shares take in part of that weight.", "The d shell of Sc is wide enough to take in part of the neighbours' states, so its weight in the filled states can be too high.", "These states are calculated without spin–orbit coupling, which would split Te 5p.", "The remaining notes are on the crystal's structure and ground state.", "The gap in r²SCAN is typically 20 to 30% too narrow, by our tests.", "With spin–orbit coupling a gap in r²SCAN is usually too narrow, so it needn't be nearer the real one than the gap without."], "values": {"filled_shells": {"Sc 3d": {"electrons_per_atom": 1.6, "centre_eV": null, "lower_mark_eV": null, "upper_mark_eV": -1.1}, "Te 5s": {"electrons_per_atom": 1.9, "centre_eV": -10.96, "lower_mark_eV": -14.4, "upper_mark_eV": -1.0}, "Te 5p": {"electrons_per_atom": 2.9, "centre_eV": null, "lower_mark_eV": null, "upper_mark_eV": -3.6}, "S 3p": {"electrons_per_atom": 4.8, "centre_eV": -2.2, "lower_mark_eV": -4.4, "upper_mark_eV": -0.9}}, "shares_within_0.3_eV_of_the_valence_band_top_percent": {"S 3p": 75, "Te 5s": 13, "Sc 3d": 9, "the rest": 2}, "shares_within_0.3_eV_of_the_conduction_band_bottom_percent": {"Sc 3d": 57, "Te 5p": 20, "S 3p": 13, "the rest": 9}, "shares_of_the_highest_filled_state_percent": {"S 3p": 78, "Te 5s": 13, "Sc 3d": 7, "the rest": 2}, "shares_of_the_lowest_empty_state_percent": {"Sc 3d": 58, "Te 5p": 21, "S 3p": 10, "the rest": 11}}, "structure": {"cell": {"a": 6.542, "b": 11.354, "c": 7.017, "beta": 107.53}, "sites": [["Na", "4g", 0, 0.1636, 0], ["Sc", "4h", 0, 0.3334, 0.5], ["Te", "2c", 0, 0, 0.5], ["S", "4i", 0.268, 0, 0.2832], ["S", "8j", 0.2373, 0.17, 0.7147]], "relaxed_in": "r²SCAN", "starting_structure": "a calculated one from the Alexandria database"}, "ground_state": {"method": "r²SCAN", "program": "our DFT code", "energy_above_hull_meV_per_atom": 34, "magnetic_order": "none"}, "notes_on_the_results": {"notes": ["Part of Sc 3d lies far down, among the s bands, which pull its lower mark down to −9.6 eV, and can pull its centre too, which comes out at −2.75 eV, so neither is given as a value.", "Part of Te 5p lies far down, among the s bands, which pull its lower mark down to −12.3 eV, and can pull its centre too, which comes out at −5.57 eV, so neither is given as a value."]}, "run_times": {"this_property": ["Our DFT code, r²SCAN single point with density of states (11 atoms, 100 k-points, 900-point k-mesh for the density of states): 28 s on 16 vCPUs (Intel Xeon)."]}}